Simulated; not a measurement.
{"molecule": "TiCl4(PMe3)", "what": "The cross section and rate for the ionisation of tetrachloro(trimethylphosphine)titanium by electrons, with its polarisability, in the gas", "formula": "C3H9Cl4PTi", "ligands": {"PMe3": "trimethylphosphine"}, "about": "Each species is calculated as one molecule in vacuum, in its lowest form found. Molecules are chosen to fill series, and some have never been made.", "series": ["The ions of MCl4(PMe3), in the gas", "The ions of TiCl4L (L neutral), in the gas"], "method": {"structure": "The lowest form found of the neutral, a singlet, from starts that the learned potential OrbMol-v2 proposed. It was relaxed in ωB97X-D3(BJ), in PySCF.", "cross_section": "The binary-encounter-Bethe (BEB) model of Kim and Rudd (Phys. Rev. A 50, 3954), a formula with no fitted constant, on the binding and kinetic energies of Hartree–Fock orbitals from PySCF 2.15.1. Those are in def2-TZVP. The level with the largest share (95%) of the orbital that ωB97X-D3(BJ)'s ion lacks is moved to ωB97M-V's vertical ionisation energy, as is any that lies above that, and the others keep Hartree–Fock's energies, which are often too deep. The rates depend strongly on those levels, so they're rougher than the peak. It's the total over all the ions that a collision gives, but leaves out excitation followed by autoionisation. Orbitals of like energies are listed together. Atoms beyond Ne have that basis uncontracted, and SBKJC core potentials, after Huo and Kim (Chem. Phys. Lett. 319, 576). Ionisation from those cores is left out.", "on_G₀W₀'s_levels": "The same sum, on ωB97X-D3(BJ)'s orbitals in that basis, with their binding energies from PySCF's G₀W₀ (density-fitted, by analytic continuation), and with no level moved. Each estimates a band of the photoelectron spectrum, without spin–orbit coupling, though beyond about 20 eV a real band often breaks up into satellites. Levels that DFT puts deeper than 40 eV only keep DFT's energies, and are marked so. A level's make-up is Löwdin's, in the free atoms' orbitals.", "dipole_and_polarisability": "ωB97M-V without its VV10 term, in PySCF, with all electrons in x2c-TZVPPall and diffuse functions. The polarisability is the electronic part alone, from the dipole in small static fields."}, "checks_against_measurements": ["On 1 measured peak cross section of a transition metal's compound, BEB on Hartree–Fock's levels is off by 0.30 Å² (2.0%), but that is too few to judge. BEB on G₀W₀'s levels is off by 9.7%.", "The rates, and the cross sections away from the peak, aren't checked.", "On 23 measured first photoelectron bands of transition metals' compounds (mostly closed shells), G₀W₀ is off by a mean of 0.25 eV (2.6%) and at most 0.7 eV, which passes the limit of 5% that was set beforehand. Their deeper levels aren't checked.", "On 16 measured polarisabilities (of hydrides, halides, three metallocenes and OsO4), ωB97M-V is off by a mean of 0.31 Å³ (3.6%), which passes the limit of 6% that was set beforehand, as do its trends. It had no case like this one, so this counts as unchecked."], "vertical_ionisation_energy_eV": {"ωB97M-V": 9.24, "PBE0-D3(BJ)": 8.98, "r²SCAN-D4": 8.78, "B2GP-PLYP-D3(BJ)": 9.09}, "Hartree–Fock_orbitals_[binding_eV,kinetic_eV,electrons]": [[10.3, 27.6, 2, "moved to the ionisation energy"], [11.7, 24.7, 4], [12.3, 23.8, 2], [13.3, 23.9, 8], [13.5, 23.9, 2], [13.8, 28.5, 4], [13.9, 34.7, 2], [14.2, 30.2, 4], [14.9, 23.5, 2], [15.6, 27.6, 2], [16.1, 26.0, 4], [16.9, 23.8, 4], [17.5, 22.3, 2], [20.8, 22.5, 2], [26.5, 33.6, 4], [28.5, 16.2, 2], [29.0, 23.2, 2], [29.4, 16.1, 6], [54.4, 66.7, 6], [84.9, 37.8, 2], [306.3, 435.9, 6]], "BEB_cross_section_Å²": {"10 eV": 0.132, "12 eV": 0.556, "15 eV": 2.85, "20 eV": 9.12, "30 eV": 17.9, "50 eV": 25.1, "70 eV": 26.5, "100 eV": 25.7, "200 eV": 20.1, "500 eV": 11.7, "1000 eV": 7.03}, "its_peak": {"eV": 72, "Å²": 26.5}, "BEB_rate_coefficient_for_Maxwellian_electrons_m³_per_s": {"kT = 2 eV": {"value": 4.7e-16, "with_the_methods'_highest_and_lowest_ionisation_energies": [4.7e-16, 5.4e-16]}, "kT = 3 eV": {"value": 4.3e-15, "with_the_methods'_highest_and_lowest_ionisation_energies": [4.3e-15, 4.6e-15]}, "kT = 5 eV": {"value": 3.1e-14, "with_the_methods'_highest_and_lowest_ionisation_energies": [3.1e-14, 3.3e-14]}, "kT = 10 eV": {"value": 1.8e-13, "with_the_methods'_highest_and_lowest_ionisation_energies": [1.8e-13, 1.8e-13]}}, "on_G₀W₀'s_levels": {"G₀W₀_levels_[binding_eV,kinetic_eV,electrons,make-up]": [[9.4, 28.4, 2, "44% Cl 3p, 31% P 3p"], [10.7, 25.2, 4, "98% Cl 3p"], [11.3, 24.2, 2, "99% Cl 3p"], [12.2, 25.0, 10, "80% Cl 3p"], [12.4, 38.3, 2, "64% Cl 3p, 23% Ti 3d"], [12.8, 30.0, 4, "39% C 2p, 27% Cl 3p"], [12.9, 33.0, 4, "64% Cl 3p"], [13.4, 24.0, 2, "80% Cl 3p"], [14.5, 28.2, 2, "59% C 2p, 38% H 1s"], [15.0, 26.4, 4, "59% C 2p, 34% H 1s"], [15.7, 24.0, 4, "56% C 2p, 28% H 1s"], [16.1, 22.4, 2, "53% C 2p, 27% H 1s"], [18.6, 23.5, 2, "36% C 2p, 26% P 3s"], [23.3, 34.4, 4, "52% C 2s, 35% H 1s"], [23.8, 16.4, 2, "91% Cl 3s"], [24.3, 16.6, 4, "92% Cl 3s"], [24.7, 21.1, 2, "39% Cl 3s, 23% C 2s"], [25.1, 17.4, 2, "48% Cl 3s"], [46.5, 65.5, 6, "98% Ti 3p", "DFT's"], [71.9, 37.2, 2, "98% Ti 3s", "DFT's"], [280.3, 435.5, 6, "99% C 1s", "DFT's"]], "BEB_cross_section_Å²": {"10 eV": 0.089, "12 eV": 0.829, "15 eV": 4.7, "20 eV": 12.2, "30 eV": 22.1, "50 eV": 29.6, "70 eV": 30.8, "100 eV": 29.5, "200 eV": 22.8, "500 eV": 13.1, "1000 eV": 7.86}, "its_peak": {"eV": 68, "Å²": 30.8}, "BEB_rate_coefficient_for_Maxwellian_electrons_m³_per_s": {"kT = 2 eV": 6.9e-16, "kT = 3 eV": 6.2e-15, "kT = 5 eV": 4.2e-14, "kT = 10 eV": 2.2e-13}, "agreement": "Its first level, at 9.45 eV, is 2% above ωB97M-V's vertical ionisation energy. Its peak is 16% above that on Hartree–Fock's levels, and its rate at kT = 3 eV is 44% above theirs."}, "in_ωB97M-V": {"dipole_moment_D": 6.46, "mean_polarisability_Å³": 24.1}, "atoms_in_ωB97X-D3(BJ)_Å": "Ti 0.000 0.000 0.000; Cl -0.845 0.698 -1.923; Cl -1.771 -1.102 0.753; Cl 1.429 -1.689 -0.048; Cl 0.204 1.473 1.637; C 1.752 3.009 -1.198; P 2.047 1.250 -0.881; C 3.468 1.217 0.243; C 2.684 0.598 -2.448; H 0.945 3.111 -1.937; H 1.435 3.494 -0.265; H 2.662 3.498 -1.577; H 3.758 0.173 0.426; H 4.320 1.767 -0.183; H 3.178 1.672 1.201; H 2.959 -0.457 -2.313; H 1.893 0.659 -3.209; H 3.562 1.169 -2.784", "run_times": ["ωB97X-D3(BJ) relaxations of a neutral species, with its vibrations, and its single points in four functionals and with spin–orbit coupling, and its ions at that structure, its Hartree–Fock orbitals and its dipole in small fields, in PySCF (18 atoms): 2,166 s on 8 vCPUs (AMD EPYC).", "ωB97X-D3(BJ) single points of a neutral and its cation, with the neutral's Hartree–Fock orbitals and G0W0 levels, in PySCF (18 atoms): 650 s on 8 vCPUs (AMD EPYC)."]}